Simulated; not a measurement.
{"formula": "V3Sb(PO4)6", "space_group": "P1", "property": "electric field gradients and quadrupole couplings", "method": {"name": "r²SCAN", "program": "dft", "known_error": "In our tests on 74 crystals, none a known magnet or with a U, 83 quadrupole couplings lay typically 10% from the measured ones, but small ones can be far off, and in four salts with nearly degenerate d orbitals Fe's Mössbauer splittings were mostly 1.6 to 3 times too large."}, "notes": ["The gradients are for atoms at rest. Vzz is the tensor's principal value of largest size. A coupling is the size of eQVzz/h, for the isotope's tabulated quadrupole moment Q (Stone, IAEA, INDC(NDS)-0833, 2021). A site's number counts its element's sites in the structure's order.", "Spin–orbit coupling is left out, which can move the gradients at and beside Sb. In our tests it moved some heavy elements' by next to nothing, and Bi's in Bi₂Se₃ by over half.", "The gradients are those of the magnetic state, whose order, uneven filling of the orbitals or slight distortion can give a site a gradient or an asymmetry that the structure's symmetry forbids. Where it makes a site's atoms differ, the largest is given. An NQR line leaves out the hyperfine field of that order, which would split it.", "The remaining notes are on the crystal's structure and ground state.", "r²SCAN can choose the wrong magnetic order, or give one to a crystal that really has none."], "caution": "Some of these results are doubtful; see the notes after them.", "values": {"sites": {"V1": {"Vzz_1e21_V_per_m2": 1.33, "asymmetry": 0.47, "isotope": "51V", "quadrupole_coupling_size_MHz": 1.67, "highest_NQR_line_MHz": 0.35}, "V2": {"Vzz_1e21_V_per_m2": 7.41, "asymmetry": 0.09, "isotope": "51V", "quadrupole_coupling_size_MHz": 9.32, "highest_NQR_line_MHz": 1.99}, "V3": {"Vzz_1e21_V_per_m2": 5.97, "asymmetry": 0.32, "isotope": "51V", "quadrupole_coupling_size_MHz": 7.5, "highest_NQR_line_MHz": 1.59}, "Sb": {"Vzz_1e21_V_per_m2": 1.29, "asymmetry": 0.35, "Vzz_axis": "at 14° to its shortest bond (to O)", "isotope": "121Sb", "quadrupole_coupling_size_MHz": 17.0, "highest_NQR_line_MHz": 4.98}, "P1": {"Vzz_1e21_V_per_m2": -2.17, "asymmetry": 0.37}, "P2": {"Vzz_1e21_V_per_m2": -2.74, "asymmetry": 0.4}, "P3": {"Vzz_1e21_V_per_m2": -1.77, "asymmetry": 0.95}, "P4": {"Vzz_1e21_V_per_m2": 1.45, "asymmetry": 0.99}, "P5": {"Vzz_1e21_V_per_m2": -1.99, "asymmetry": 0.41}, "P6": {"Vzz_1e21_V_per_m2": -2.06, "asymmetry": 0.86}, "O1": {"Vzz_1e21_V_per_m2": 9.89, "asymmetry": 0.07, "isotope": "17O", "quadrupole_coupling_size_MHz": 6.12, "highest_NQR_line_MHz": 1.83}, "O2": {"Vzz_1e21_V_per_m2": 9.78, "asymmetry": 0.07, "isotope": "17O", "quadrupole_coupling_size_MHz": 6.05, "highest_NQR_line_MHz": 1.81}, "O3": {"Vzz_1e21_V_per_m2": 10.1, "asymmetry": 0.21, "isotope": "17O", "quadrupole_coupling_size_MHz": 6.25, "highest_NQR_line_MHz": 1.86}, "O4": {"Vzz_1e21_V_per_m2": 9.76, "asymmetry": 0.08, "isotope": "17O", "quadrupole_coupling_size_MHz": 6.04, "highest_NQR_line_MHz": 1.81}, "O5": {"Vzz_1e21_V_per_m2": 9.23, "asymmetry": 0.11, "isotope": "17O", "quadrupole_coupling_size_MHz": 5.71, "highest_NQR_line_MHz": 1.71}, "O6": {"Vzz_1e21_V_per_m2": 10.3, "asymmetry": 0.17, "isotope": "17O", "quadrupole_coupling_size_MHz": 6.35, "highest_NQR_line_MHz": 1.89}, "O7": {"Vzz_1e21_V_per_m2": 13.7, "asymmetry": 0.35, "isotope": "17O", "quadrupole_coupling_size_MHz": 8.46, "highest_NQR_line_MHz": 2.48}, "O8": {"Vzz_1e21_V_per_m2": 10.2, "asymmetry": 0.25, "isotope": "17O", "quadrupole_coupling_size_MHz": 6.31, "highest_NQR_line_MHz": 1.87}, "O9": {"Vzz_1e21_V_per_m2": 12.9, "asymmetry": 0.38, "isotope": "17O", "quadrupole_coupling_size_MHz": 8.01, "highest_NQR_line_MHz": 2.34}, "O10": {"Vzz_1e21_V_per_m2": 9.93, "asymmetry": 0.25, "isotope": "17O", "quadrupole_coupling_size_MHz": 6.15, "highest_NQR_line_MHz": 1.82}, "O11": {"Vzz_1e21_V_per_m2": 13.9, "asymmetry": 0.27, "isotope": "17O", "quadrupole_coupling_size_MHz": 8.62, "highest_NQR_line_MHz": 2.55}, "O12": {"Vzz_1e21_V_per_m2": 9.66, "asymmetry": 0.08, "isotope": "17O", "quadrupole_coupling_size_MHz": 5.98, "highest_NQR_line_MHz": 1.79}, "O13": {"Vzz_1e21_V_per_m2": 10.1, "asymmetry": 0.2, "isotope": "17O", "quadrupole_coupling_size_MHz": 6.24, "highest_NQR_line_MHz": 1.86}, "O14": {"Vzz_1e21_V_per_m2": 9.39, "asymmetry": 0.16, "isotope": "17O", "quadrupole_coupling_size_MHz": 5.81, "highest_NQR_line_MHz": 1.73}, "O15": {"Vzz_1e21_V_per_m2": 12.6, "asymmetry": 0.38, "isotope": "17O", "quadrupole_coupling_size_MHz": 7.78, "highest_NQR_line_MHz": 2.27}, "O16": {"Vzz_1e21_V_per_m2": 10.2, "asymmetry": 0.07, "isotope": "17O", "quadrupole_coupling_size_MHz": 6.33, "highest_NQR_line_MHz": 1.9}, "O17": {"Vzz_1e21_V_per_m2": 13.5, "asymmetry": 0.37, "isotope": "17O", "quadrupole_coupling_size_MHz": 8.34, "highest_NQR_line_MHz": 2.44}, "O18": {"Vzz_1e21_V_per_m2": 13.0, "asymmetry": 0.34, "isotope": "17O", "quadrupole_coupling_size_MHz": 8.02, "highest_NQR_line_MHz": 2.35}, "O19": {"Vzz_1e21_V_per_m2": 10.0, "asymmetry": 0.43, "isotope": "17O", "quadrupole_coupling_size_MHz": 6.19, "highest_NQR_line_MHz": 1.8}, "O20": {"Vzz_1e21_V_per_m2": 9.68, "asymmetry": 0.13, "isotope": "17O", "quadrupole_coupling_size_MHz": 5.99, "highest_NQR_line_MHz": 1.79}, "O21": {"Vzz_1e21_V_per_m2": 9.93, "asymmetry": 0.22, "isotope": "17O", "quadrupole_coupling_size_MHz": 6.15, "highest_NQR_line_MHz": 1.83}, "O22": {"Vzz_1e21_V_per_m2": 10.1, "asymmetry": 0.09, "isotope": "17O", "quadrupole_coupling_size_MHz": 6.26, "highest_NQR_line_MHz": 1.88}, "O23": {"Vzz_1e21_V_per_m2": 9.63, "asymmetry": 0.1, "isotope": "17O", "quadrupole_coupling_size_MHz": 5.96, "highest_NQR_line_MHz": 1.79}, "O24": {"Vzz_1e21_V_per_m2": 9.83, "asymmetry": 0.25, "isotope": "17O", "quadrupole_coupling_size_MHz": 6.09, "highest_NQR_line_MHz": 1.8}}}, "structure": {"cell": {"a": 8.293, "b": 8.331, "c": 8.68, "alpha": 61.4, "beta": 61.88, "gamma": 60.16}, "sites": [["V", "1a", 0, 0, 0], ["V", "1a", 0.2125, 0.2191, 0.3569], ["V", "1a", 0.7179, 0.7203, 0.8423], ["Sb", "1a", 0.5028, 0.5036, 0.4879], ["P", "1a", 0.1033, 0.3961, 0.6682], ["P", "1a", 0.3275, 0.8939, 0.1666], ["P", "1a", 0.3888, 0.831, 0.675], ["P", "1a", 0.6132, 0.3213, 0.1738], ["P", "1a", 0.8273, 0.106, 0.6728], ["P", "1a", 0.8928, 0.6123, 0.1709], ["O", "1a", 0.0152, 0.113, 0.5113], ["O", "1a", 0.0485, 0.4105, 0.2015], ["O", "1a", 0.0569, 0.2273, 0.8406], ["O", "1a", 0.0954, 0.3901, 0.4998], ["O", "1a", 0.1274, 0.9612, 0.1433], ["O", "1a", 0.2297, 0.8538, 0.8558], ["O", "1a", 0.3095, 0.3756, 0.6457], ["O", "1a", 0.3289, 0.0401, 0.2206], ["O", "1a", 0.3414, 0.6933, 0.3234], ["O", "1a", 0.3693, 0.0223, 0.5193], ["O", "1a", 0.3731, 0.6747, 0.6386], ["O", "1a", 0.411, 0.322, 0.2164], ["O", "1a", 0.4846, 0.8721, 0.987], ["O", "1a", 0.5891, 0.7535, 0.6999], ["O", "1a", 0.6314, 0.326, 0.3414], ["O", "1a", 0.652, 0.4891, 0.0041], ["O", "1a", 0.6657, 0.3119, 0.6494], ["O", "1a", 0.7017, 0.6267, 0.3361], ["O", "1a", 0.7642, 0.959, 0.6827], ["O", "1a", 0.7669, 0.1268, 0.146], ["O", "1a", 0.8475, 0.6676, 0.9969], ["O", "1a", 0.862, 0.0502, 0.8526], ["O", "1a", 0.9575, 0.5906, 0.6974], ["O", "1a", 0.9579, 0.7656, 0.1499]], "relaxed_in": "r²SCAN", "starting_structure": "a calculated one from the Materials Project"}, "ground_state": {"method": "r²SCAN", "program": "dft", "energy_above_hull_meV_per_atom": 9, "magnetic_order": "ferromagnetic"}, "notes_on_the_results": {"notes": ["By Löwdin's projections, Sb's p orbital along the axis of Vzz holds 0.55 electrons, and the two across it 0.55 each on average. These counts move charge from anions to cations, so they compare only between sites with like neighbours, and to about 0.03 electron. In our tests an imbalance of under 0.2 electron followed the gradient poorly.", "Where the asymmetry is near 1, Vzz's sign and axis say little.", "The remaining notes are on the crystal's structure and ground state.", "The crystal's relaxation began in space group R3 with 34 atoms in the primitive cell, and didn't keep that symmetry.", "Without a U, the gap in r²SCAN of a compound with moments on an open d shell can be several times too narrow."]}, "run_times": {"this_property": ["r²SCAN single point with electric field gradients (68 atoms, 54 k-points, spin-polarised): 6.6 min on 16 vCPUs (AMD EPYC).", "r²SCAN single point (68 atoms, 54 k-points, spin-polarised): 9.7 min on 16 vCPUs (AMD EPYC).", "Together these used 4.3 vCPU-hours."]}}